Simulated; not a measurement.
{"formula": "LaMg8Sb6", "space_group": "R-3", "property": "orbital make-up of the electronic states", "method": {"name": "r²SCAN+rVV10, with Löwdin's projections of the states", "program": "our DFT code", "known_error": "In our tests on 61 crystals, our DFT code and VASP agreed within 0.05 eV on a centre and 1 point on a share nine times in ten, but another choice of orbitals often changes a share by 10 to 60% of itself, and typically moves a centre by 0.1 eV, or by 0.3 for an early metal's d and 0.7 for a metal's p."}, "notes": ["Our DFT code projects the states on free atoms' orbitals, made orthogonal by Löwdin's method, and our own script averages over energy, so counts and shares are approximate.", "A shell's centre is the mean energy of the middle 80% of its filled states, over all its element's atoms, and its marks are the means around their 10% and 90% points. Its count includes its share of the bonds, so a formally empty shell has one too.", "Energies are from the Fermi level, and states are counted down to −12 eV, or −17 for La 5d, Sb 5s and Sb 5p. A shell may have gaps between its marks, so its centre is a mean and needn't be a level. Weight in a distant band can pull a mark far out, and the centre too.", "Densities of states are of both spins, and are converged to about 5%, except beside narrow peaks and in dips. Those at the Fermi level are averaged over about 0.1 eV, so beside a steep edge they take in its tail.", "The d shell of La is wide enough to take in part of the neighbours' states, so its weight in the filled states and at the Fermi level can be too high.", "The f shell of La is empty in the free atom, so its count is mixed in from other states, and its weight in the filled states and at the Fermi level depends much on the projection.", "These states are calculated without spin–orbit coupling, which would split Sb 5p."], "caution": "Some of these results are doubtful; see the notes after them.", "values": {"filled_shells": {"La 5d": {"electrons_per_atom": 2.2, "centre_eV": null, "lower_mark_eV": null, "upper_mark_eV": -0.5}, "La 4f": {"electrons_per_atom": 0.2, "centre_eV": -2.36, "lower_mark_eV": -4.9, "upper_mark_eV": -1.4}, "Sb 5s": {"electrons_per_atom": 1.7, "centre_eV": -10.14, "lower_mark_eV": -10.7, "upper_mark_eV": -7.8}, "Sb 5p": {"electrons_per_atom": 4.7, "centre_eV": -3.25, "lower_mark_eV": -5.1, "upper_mark_eV": -1.9}}, "states_at_the_fermi_level_per_eV_per_atom": 0.18, "mean_states_per_eV_per_atom_in_ranges_from_the_fermi_level": {"−1.5 to 0 eV": 0.066, "−0.3 to 0 eV": 0.18, "0 to 0.3 eV": 0.21, "0 to 1.5 eV": 0.89}, "shares_at_the_fermi_level_percent": {"La 5d": 32, "Sb 5p": 9, "Sb 5s": 2, "La 4f": 1, "the rest": 56}, "states_at_the_fermi_level_per_eV_per_atom_of_its_element": {"La 5d": 0.9, "La 4f": 0.024, "Sb 5s": 0.008, "Sb 5p": 0.042}}, "structure": {"cell": {"a": 8.058, "c": 21.81}, "sites": [["La", "3a", 0, 0, 0], ["Mg", "6c", 0, 0, 0.3331], ["Mg", "18f", 0.0027, 0.3305, 0.1213], ["Sb", "18f", 0.0022, 0.3436, 0.9218]], "relaxed_in": "r²SCAN+rVV10", "starting_structure": "a calculated one from the Alexandria database"}, "ground_state": {"method": "r²SCAN+rVV10", "program": "our DFT code", "energy_above_hull_meV_per_atom": 21, "magnetic_order": "none"}, "notes_on_the_results": {"notes": ["Part of La 5d lies far down, among the s bands, which pull its lower mark down to −8.7 eV, and can pull its centre too, which comes out at −3.43 eV, so neither is given as a value.", "Within 1.5 eV of the Fermi level the density of states, per eV and atom and averaged over about 0.1 eV, is highest (2.87) at +1.45 eV. Unaveraged, it is under 0.002, as in a gap or a very light band, from about −0.99 to −0.49 eV.", "The rest of the states lies in shells that aren't named, such as most elements' outer s, or in no orbital, as between the atoms. At the Fermi level it is so large that the named shells are a poor description. Most metals' empty p shells aren't projected on, so their neighbours' counts and shares take in part of that weight.", "The remaining notes are on the crystal's structure and ground state.", "The ground state's Fermi level lies about 0.5 eV above a gap of about 0.5 eV, with 1 electron between them for every 15 atoms."]}, "run_times": {"this_property": ["Our DFT code, r²SCAN+rVV10 single point with density of states (15 atoms, 6×6×6 k-mesh, 10×10×10 k-mesh for the density of states): 55 s on 16 vCPUs (AMD EPYC)."]}}